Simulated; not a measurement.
{"formula": "Ir2AgZn3", "space_group": "Cmmm", "property": "optical response and colour of a metal", "method": {"name": "r²SCAN", "program": "dft", "known_error": "In our tests on 21 metals, its reflectance near 633 nm missed the measured one by 4 percentage points in the median, but by 19 to 28 in copper, TiN and AuAl₂, and in an earlier test by 38 in VN."}, "notes": ["The spectrum is that of independent particles, without local fields or spin–orbit coupling. The free electrons' damping isn't calculated, but taken as 0.1 eV. The transitions between bands are smeared by 0.1 eV, and their lifetimes, which would smooth peaks and dips, are left out.", "A reflectance is a flat surface's at normal incidence, and the colour is that of its mirror reflection in daylight. They and ε are means over polarisations. The film is free-standing and has that mean ε, and the sunlight is AM1.5G. The sphere is far smaller than the wavelength, and a value for a range is a mean over photon energy.", "The lowest plasmon is taken as the first energy at which ε₁ rises through zero with an ε₂ under 2, or under 5 if that zero is sharp. The strongest peak of energy loss can lie far higher. Over 8 eV ε₁ often grazes zero, so the plasmon can be many eV wide, and another zero could have counted. Its energy hasn't been tested against measurement."], "values": {"unscreened_plasma_energy_of_free_electrons_eV": 4.91, "least_unscreened_plasma_energy_over_polarisations_eV": 4.41, "polarisation_of_plasmon_and_onset": "along a", "lowest_plasmon_eV": 18.71, "interband_onset_eV": null, "reflectance_percent": {"450 nm": 51, "550 nm": 57, "633 nm": 57, "650 nm": 57}, "permittivity_at_633_nm": {"ε1": -0.93, "ε2": 23}, "interband_ε2": {"0.5 eV": 28, "0.75 eV": 25, "1 eV": 29, "1.25 eV": 24, "1.5 eV": 22, "2 eV": 22, "3 eV": 10, "5 eV": 7.0}, "plasmonic_quality_−ε1/ε2_at_633_nm": 0.04, "colour_CIELAB": {"L*": 80, "a*": -2, "b*": 5, "C*": 6}, "sunlight_absorbed_by_an_opaque_piece_percent": 42, "daylight_through_a_10_nm_film_percent": 23, "width_of_hyperbolic_range_eV": 0.0, "absorption_of_a_small_sphere_in_water_um2_per_um3": {"400 to 700 nm": 18, "700 to 1350 nm": 5.1}, "mean_interband_ε2_from_800_to_2500_nm": 25}, "structure": {"cell": {"a": 4.255, "b": 12.868, "c": 3.075}, "sites": [["Ir", "4i", 0, 0.34, 0], ["Ag", "2a", 0, 0, 0], ["Zn", "2c", 0.5, 0, 0.5], ["Zn", "4j", 0, 0.1763, 0.5]], "relaxed_in": "r²SCAN", "starting_structure": "a calculated one from the Alexandria database"}, "ground_state": {"method": "r²SCAN", "program": "dft", "energy_above_hull_meV_per_atom": 38, "magnetic_order": "none"}, "notes_on_the_results": {"notes": ["The free electrons' plasma energy is 4.91 eV (5.4 along a, 4.8 along b and 4.4 along c). The plasmon is given for light polarised along a, where the crystal conducts best. That polarisation's ε₁ first rises through zero at 3.29 eV, but with an ε₂ of 8.4 that is too damped to count as a plasmon. The lowest zero that is sharp, or has little loss, is the plasmon at 18.71 eV.", "Up to 8 eV, the mean ε₂ of the transitions between bands has a local peak of 30 at 1.0 eV. For light polarised along a, the ε₂ of the transitions between bands is already over 1 at 0.3 eV, the lowest energy that is looked at, so no onset is given. A clear window, in which it stays under 1 just above the plasmon, is looked for only where the plasmon lies under 5 eV.", "At 633 nm, by axis, ε is −2.7 + 21i along a, −5.0 + 21i along b and 4.9 + 28i along c. Depending on the polarisation, it reflects 57% along a, 59% along b and 56% along c, a contrast of 3 points.", "The absorption of a small sphere of it in water has no strong, clear peak between 0.5 and 5 eV, but rises to 61 μm² per μm³ by 5 eV. The sphere's plasmon needs ε₁ near −3.5 and a small ε₂.", "From 0.82 eV to 2.35 eV, ε₁ is negative for one polarisation and positive for another, and that is the widest of several such stretches. But to count as hyperbolic it has to be larger in size than ε₂ in both, and no such range is 0.05 eV wide. Within that stretch it comes nearest at 1.12 eV, where ε is −8.6 + 29i along a, −12 + 35i along b and 11 + 19i along c."]}, "run_times": {"this_property": ["r²SCAN single point with independent-particle optics (6 atoms, 672 k-points, 336-point k-mesh for the optics, 83 bands, k·p interpolation between the k-points): 72 s on 4 vCPUs (AMD EPYC)."]}}